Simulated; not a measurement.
{"formula": "Ti2PdPtIn2", "space_group": "P-6m2", "property": "magnetic ground state among collinear orders", "method": {"name": "r²SCAN", "program": "dft", "known_error": "On metals with no moment on V to Ni or in an f shell in our tests, it told rightly whether a magnet has a net moment or is an antiferromagnet in 4 of 7, gave moments to 7 of 18 that have no magnetic order, and made weak magnets' moments several times too large. Its competing phases and elements may have used any of our builds. Put on one zero, their energies agreed within 0.13 meV per atom in nine of ten, but about one magnetic run in fifty ended in another state."}, "notes": ["The moments are spins alone, and a site's is that within a sphere whose radius is about 0.4 of its atom's shortest bond.", "The values with spin–orbit coupling rest on a further run, with no atom moved and the spins started along c. All the others leave it out.", "r²SCAN can give a metal moments that are too large, or that the real one lacks, and can choose the wrong order."], "caution": "Some of these results are doubtful; see the notes after them.", "values": {"magnetic_order": "antiferromagnetic", "kind_of_order_is_decided_in_this_method": true, "net_moment_μB_per_formula_unit": 0.0, "site_moments_μB": {"Ti": [0.61, -0.61]}, "with_spin_orbit": {"sizes_of_spin_moments_μB": {"Ti": 0.6}}, "without_it_on_the_same_k_points": {"sizes_of_spin_moments_μB": {"Ti": 0.61}}, "list_of_orders": [{"order": "spins opposed in none of the Ti–Ti pairs at 2.83 Å, all at 2.91 Å and none at 4.60 Å", "energy_meV_per_magnetic_atom": -11.0}, {"order": "the ground state's order (spins opposed in none of the Ti–Ti pairs at 2.83 Å, all at 2.91 Å and 2/3 at 4.60 Å)", "energy_meV_per_magnetic_atom": -10.9}, {"order": "spins opposed in none of the Ti–Ti pairs at 2.83 Å, all at 2.91 Å and 1/3 at 4.60 Å", "energy_meV_per_magnetic_atom": -10.3}, {"order": "parallel spins", "energy_meV_per_magnetic_atom": 0}, {"order": "spins opposed in all of the Ti–Ti pairs at 2.83 Å, none at 2.91 Å and none at 4.60 Å (0.5 μB on Ti)", "energy_meV_per_magnetic_atom": 25}]}, "structure": {"cell": {"a": 4.612, "c": 5.677}, "sites": [["Ti", "2g", 0, 0, 0.2577], ["Pd", "1c", "1/3", "2/3", 0], ["Pt", "1f", "2/3", "1/3", 0.5], ["In", "1d", "1/3", "2/3", 0.5], ["In", "1e", "2/3", "1/3", 0]], "relaxed_in": "r²SCAN", "starting_structure": "a calculated one from the Open Quantum Materials Database"}, "ground_state": {"method": "r²SCAN", "program": "dft", "energy_above_hull_meV_per_atom": 70}, "notes_on_the_results": {"notes": ["By their coarse meshes of k-points, the list's energies can be several meV off.", "Spins are parallel out to 2.75 Å, and opposed in all of the Ti–Ti pairs at 2.93 Å. The spins form (101) layers 1.7 Å apart, two up and two down.", "This is the lowest state found from ten collinear starts. The list's distances and energies, per Ti, are from rougher runs with fewer k-points, on the structure relaxed from parallel spins. With the two compared states relaxed and with the full k-points, this state lies 15.8 meV per Ti below parallel spins. The order that is lowest in the list ends 0.8 meV per Ti above this one. The list leaves out further states, from +0.2 up.", "In its magnetic order, a distortion shifts atoms by up to 0.02 Å, which is averaged out in the structure that is given."]}}